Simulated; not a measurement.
{"formula": "BaBi2O4", "space_group": "C2/m", "property": "point defect", "of": {"defect": "O vacancy", "site": ["O", "4i", 0.3367, 0, 0.5785]}, "method": {"name": "HSE06 supercell at one k-point, with the atoms held where r²SCAN+rVV10 left them after a search in PBEsol, and corrected for its size", "program": "VASP 6.6.1, with our DFT code for the band gap and the permittivities, and pydefect 0.10.1 for the correction", "known_error": "Seven anion vacancies' levels were 0.5 eV from measured ones on average."}, "notes": ["In such a compound of Bi, HSE06's gap may be too wide as well as too narrow, and the levels' depths err with it.", "The remaining notes are on the crystal's structure and ground state.", "Without spin–orbit coupling, a wide gap in r²SCAN+rVV10 of an oxide of Bi is typically within about 10% of the measured edge of absorption.", "With spin–orbit coupling a gap in r²SCAN+rVV10 is usually too narrow, so it needn't be nearer the real one than the gap without."], "caution": "The crystal's structure or ground state is in some doubt; see the notes after the results.", "values": {"host_band_gap_eV": 3.72, "stable_charges": [2, 0], "transition_levels": [{"charges": "+2/0", "above_valence_band_eV": 2.42, "below_conduction_band_eV": 1.3}]}, "structure": {"cell": {"a": 19.614, "b": 4.425, "c": 6.076, "beta": 91.65}, "sites": [["Ba", "4i", 0.232, 0, 0.2672], ["Bi", "4i", 0.0993, 0, 0.8142], ["Bi", "4i", 0.4296, 0, 0.736], ["O", "4i", 0.0843, 0, 0.165], ["O", "4i", 0.2022, 0, 0.8403], ["O", "4i", 0.3367, 0, 0.5785], ["O", "4i", 0.4033, 0, 0.0739]], "relaxed_in": "r²SCAN+rVV10", "starting_structure": "a calculated one, made by putting other elements into a structure from the Materials Project or the Crystallography Open Database and relaxing it with the learned potential PET-OMat"}, "ground_state": {"method": "r²SCAN+rVV10", "program": "our DFT code", "energy_above_hull_meV_per_atom": 0, "magnetic_order": "none"}, "notes_on_the_results": {"notes": ["Charges from +2 to −2 were calculated, in a supercell of 56 atoms whose images lie 10.7 Å apart. There, at one mean-value k-point, away from Γ, VASP relaxed ten defect structures with PBEsol, and then, with r²SCAN+rVV10, the best at each charge that the defect held. A relaxation stops, often at its first step in the second functional, once it is predicted to gain under 4 meV more in the first or 8 meV in the second, and that gain is counted. One that runs out of steps may have up to 50 meV left. The size correction (after Kumagai and Oba) uses a static permittivity of 9 to 38 by axis. Of three sites it is on the one that is lowest at a charge of +2, by 0.50 and 0.66 eV in PBEsol. Its other charges were started only there, and on another site its levels may differ. Of the four sites that O has, only three were calculated.", "VASP then ran HSE06 on three of the defect's structures and on the perfect cell, with the atoms held. Those are the states that were stable in r²SCAN or might become so, and the hybrid hasn't tested any other charge. The valence-band top is the perfect cell's highest level, moved by r²SCAN's step from its k-point to the true top, and the gap of 3.7 eV is HSE06's by our DFT code. These values leave out spin–orbit coupling, which narrows the ground state's gap by 0.16 eV.", "As the Fermi level rises through the gap, the defect's charge goes from +2 to 0. (+2/0) lies 2.42 eV above the valence-band top and 1.30 eV below the conduction-band bottom. It takes more than one electron at once (negative U), and there the charge +1 lies 0.12 eV higher. No negative state was found to be stable in the gap.", "Counting from the valence-band top, the study from r²SCAN+rVV10's energies, in the same gap, has (+2/0) at 2.39 eV.", "At a charge of +2, its nearest Bi (at first 2.03 Å away) moves about 0.35 Å outwards. At a charge of 0, its nearest Bi (at first 2.03 Å away) moves about 0.15 Å inwards.", "The remaining notes are on the crystal's structure and ground state.", "The crystal's relaxation moved far from the starting structure."]}, "run_times": {"this_property": ["Our DFT code, r²SCAN single point (14 atoms, 36 k-points): 8 s on 4 vCPUs (AMD EPYC 9R45).", "Our DFT code, r²SCAN single point (14 atoms, 144 k-points): 12 s on 16 vCPUs (AMD EPYC).", "Our DFT code, r²SCAN single point with band energies, 4 runs (14 atoms): from 13 s (100 k-points, bands at 4 k-points) to 29 s (36 k-points, bands at 90 k-points) on 4 vCPUs (Intel Xeon), summing to 86 s.", "Our DFT code, HSE06 single point with band energies (14 atoms, 25 k-points, bands at 6 k-points): 93 s on 16 vCPUs (AMD EPYC).", "Our DFT code, r²SCAN DFPT Γ-point phonons, permittivity and Born charges with their ground state (14 atoms, 36 k-points, further k-points of its own for the field's response): 1.7 min on 4 vCPUs (Intel Xeon 6975P-C).", "pydefect, finite-size charge corrections, 13 runs: 2 to 3 s each on 4 vCPUs (AMD EPYC), summing to 33 s.", "Its runs, timed or not, include those on the perfect crystal, and the semilocal search for the defect's structures."]}}